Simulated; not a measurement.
{"subject": "Segregation of Ti in place of Si to the coincidence interface of tetragonal MoSi2(110) with Ta-terminated WC-type TaN(0001)", "series": ["Guests in place of Si at the coincidence interface of tetragonal MoSi2(110) with Ta-terminated WC-type TaN(0001), in which the guest changes", "Ti in place of Si at the interfaces of MoSi2 (C11b), in which the other material or the faces that meet changes"], "method": "Plane-wave PAW r²SCAN, at a cutoff of 510 eV, with no spin–orbit coupling, zero-point energy or entropy. The periodic cell has 135 sites and one guest for every 0.71 nm² of the interface, 9.0 Å from its images. Its size is fixed, and its second interface, whose atoms are held, is 13.6 Å away across the MoSi2. The learned potential PET-MAD proposed forms at the interface from 80 starts. r²SCAN relaxed 7 of those forms, mostly the likeliest to be lowest. The perfect crystal, in a cell of 81 sites, was searched likewise. Throughout, the perfect crystal included, the guest replaces one Si atom. It may prefer another sort of site, which isn't compared here. A guest beside a vacancy wasn't tried, and a large one may lie lower there. Nor was it tried on the sites of the TaN or inside that, where it may lie lower. Relaxations ran to 0.015 eV/Å, looser than the program's default, on 6 k-points with a Gaussian smearing of 0.25 eV. Each energy is a single point on 34 k-points, at a smearing of 0.15 eV, with a search for lower electronic states, extrapolated to no smearing. In those the program solves a few k-points and interpolates to the rest, which isn't its default, and the search's trials take a coarser mesh. The other cells' meshes are about as dense. The other methods are such single points on r²SCAN's lowest structures, scaled to their own volume of MoSi2: PBEsol (480 eV, lengths × 0.9978) and RPBE (480 eV, lengths × 1.0101). Neighbours are an element's atoms up to 1.25 times as far as its nearest. A segregation energy is a form's energy less that of the guest's lowest form in the perfect crystal, so a negative one means that the interface binds it. The perfect crystal's lowest form was also relaxed in r²SCAN in a cell of 432 sites. That changes its lowest energy by -0.02 eV in r²SCAN, -0.01 eV in PBEsol and -0.01 eV in RPBE, and the segregation energies count from there. Whether the guest would dissolve or precipitate isn't tested.", "known_errors": "In our tests on 6 cases at interfaces, twice the area moved the lowest segregation energy by 0.04 eV on average (8% of the mean size, and at most 0.11 eV), and the change in the work of separation by 0.07 eV on average (8% of the mean size, and at most 0.18 eV). Harder searches on other potentials found a form over 0.05 eV lower, in the bulk or at the interface, in none of 20 random cases, and on the faces in 4 of 20. None of those tests had a compound wire or SiO2. In MoSi2 and WSi2 a defect's energy can converge slowly with the cell's size. So a weak binding's sign may differ at a lower coverage. ", "lab_check": "Too few measurements could be compared to pass or fail our segregation energies at interfaces. Against the only one, a loosely measured enthalpy at Al's interface with Al₂O₃, r²SCAN bound the guest too weakly, by 57% of the measured size.", "clean_interface": {"method": "r²SCAN", "surface_cells_of_wire_and_partner": [4, 9], "angle_between_their_shortest_lattice_vectors_deg": 0.1, "wire_strain_percent": 0, "partner_principal_strains_percent": [2.8, 2.5], "wire_thickness_A": 13.6, "partner_thickness_A": 11.0, "wire_atoms_in_a_full_layer": 12, "wire_atoms_added_at_the_interface": 0, "wires_outer_layers": [{"atoms": 12, "spacing_from_the_partners_first_layer_A": 2.36}], "pairs_across_the_interface": {"Mo-N": {"shortest_A": 3.85}, "Mo-Ta": {"shortest_A": 2.56, "within_3.89_A": {"pairs_per_nm2": 24.0, "mean_A": 3.26}}, "Si-N": {"shortest_A": 3.72}, "Si-Ta": {"shortest_A": 2.53, "within_3.37_A": {"pairs_per_nm2": 25.4, "mean_A": 2.82}}}, "work_of_separation_J_m2": 4.58, "work_of_parting_one_layer_within_the_wire_J_m2": 3.77, "found_by": "learned potentials' searches over translations and the number of the wire's formula units, with the lowest forms relaxed in r²SCAN. The orientation and termination were chosen, and the interface was kept sharp."}, "in_the_perfect_crystal": [{"form": "in place of Si", "r²SCAN": {"site_without_the_guest": {"neighbours": "9 Si at a mean 2.88 Å and 5 Mo at a mean 2.60 Å", "Voronoi_volume_A3": 13.4}, "guest_to_neighbours_A": {"Si": [2.61, 2.66, 2.66, 2.66, 2.66, 3.17, 3.17, 3.17, 3.17], "Mo": [2.63, 2.66, 2.66, 2.66, 2.66]}, "guest_Voronoi_volume_A3": 13.9, "largest_move_of_the_host_A": 0.05, "guest_Bader_charge_e": 1.32, "guest_Hirshfeld_moment_muB": 0.0}, "PBEsol": {"guest_Hirshfeld_moment_muB": 0.0}, "RPBE": {"guest_Hirshfeld_moment_muB": 0.0}}], "at_the_interface": [{"form": "in place of Si, 1.1 Å from the plane", "such_places_per_nm2": 1.41, "r²SCAN": {"site_without_the_guest": {"neighbours": "4 Si at a mean 2.62 Å, 4 Mo at a mean 2.64 Å and 2 Ta at a mean 2.75 Å", "Voronoi_volume_A3": 14.3}, "guest_to_neighbours_A": {"Si": [2.52, 2.63, 2.65, 2.72], "Mo": [2.66, 2.68, 2.7, 2.7], "Ta": [2.72, 2.96, 3.31]}, "guest_Voronoi_volume_A3": 14.8, "largest_move_of_the_host_A": 0.09, "guest_Bader_charge_e": 1.21, "guest_Hirshfeld_moment_muB": 0.0, "segregation_energy_eV": -1.08}, "PBEsol": {"guest_Hirshfeld_moment_muB": 0.0}, "RPBE": {"guest_Hirshfeld_moment_muB": 0.0}}, {"form": "in place of Si, 1.0 Å from the plane", "such_places_per_nm2": 1.41, "r²SCAN": {"site_without_the_guest": {"neighbours": "4 Si at a mean 2.63 Å, 4 Mo at a mean 2.68 Å and 3 Ta at a mean 2.85 Å", "Voronoi_volume_A3": 14.4}, "guest_to_neighbours_A": {"Si": [2.55, 2.56, 2.68, 2.73, 3.15], "Mo": [2.66, 2.7, 2.71, 2.75], "Ta": [2.82, 2.83, 3.19]}, "guest_Voronoi_volume_A3": 14.8, "largest_move_of_the_host_A": 0.11, "guest_Bader_charge_e": 1.21, "guest_Hirshfeld_moment_muB": 0.0, "segregation_energy_eV": -1.03}}, {"form": "in place of Si, 1.1 Å from the plane (the roomiest site)", "such_places_per_nm2": 1.41, "r²SCAN": {"site_without_the_guest": {"neighbours": "4 Si at a mean 2.64 Å, 4 Mo at a mean 2.65 Å and 2 Ta at a mean 2.76 Å", "Voronoi_volume_A3": 14.5}, "guest_to_neighbours_A": {"Si": [2.57, 2.65, 2.66, 2.67, 3.14], "Mo": [2.62, 2.68, 2.69, 2.75], "Ta": [2.76, 2.97, 3.38]}, "guest_Voronoi_volume_A3": 14.9, "largest_move_of_the_host_A": 0.09, "guest_Bader_charge_e": 1.24, "guest_Hirshfeld_moment_muB": 0.0, "segregation_energy_eV": -0.97}}, {"form": "in place of Si, 1.1 Å from the plane", "such_places_per_nm2": 1.41, "r²SCAN": {"site_without_the_guest": {"neighbours": "4 Mo at a mean 2.62 Å, 4 Si at a mean 2.65 Å and 3 Ta at a mean 2.93 Å", "Voronoi_volume_A3": 14.3}, "guest_to_neighbours_A": {"Si": [2.58, 2.65, 2.66, 2.7, 3.03], "Mo": [2.61, 2.62, 2.72, 2.76], "Ta": [2.75, 2.95]}, "guest_Voronoi_volume_A3": 14.9, "largest_move_of_the_host_A": 0.24, "guest_Bader_charge_e": 1.21, "guest_Hirshfeld_moment_muB": 0.0, "segregation_energy_eV": -0.96}}, {"form": "in place of Si, 1.1 Å from the plane", "such_places_per_nm2": 1.41, "r²SCAN": {"site_without_the_guest": {"neighbours": "4 Mo at a mean 2.60 Å, 5 Si at a mean 2.79 Å and 3 Ta at a mean 2.91 Å", "Voronoi_volume_A3": 14.4}, "guest_to_neighbours_A": {"Mo": [2.6, 2.61, 2.69, 2.73], "Si": [2.62, 2.62, 2.66, 2.72, 3.08, 3.24], "Ta": [2.78, 2.98, 3.44]}, "guest_Voronoi_volume_A3": 14.9, "largest_move_of_the_host_A": 0.18, "guest_Bader_charge_e": 1.23, "guest_Hirshfeld_moment_muB": 0.0, "segregation_energy_eV": -0.71}}, {"form": "in place of Si, 3.4 Å from the plane", "such_places_per_nm2": 1.41, "r²SCAN": {"site_without_the_guest": {"neighbours": "5 Mo at a mean 2.61 Å and 8 Si at a mean 2.83 Å", "Voronoi_volume_A3": 13.4}, "guest_to_neighbours_A": {"Mo": [2.61, 2.62, 2.66, 2.69, 2.72], "Si": [2.63, 2.64, 2.66, 2.67, 2.69, 2.96, 3.22, 3.23, 3.24]}, "guest_Voronoi_volume_A3": 13.9, "largest_move_of_the_host_A": 0.07, "guest_Bader_charge_e": 1.31, "guest_Hirshfeld_moment_muB": 0.0, "segregation_energy_eV": -0.28}}, {"form": "in place of Si, 3.5 Å from the plane (the tightest site)", "such_places_per_nm2": 1.41, "r²SCAN": {"site_without_the_guest": {"neighbours": "5 Si at a mean 2.57 Å and 5 Mo at a mean 2.60 Å", "Voronoi_volume_A3": 13.0}, "guest_to_neighbours_A": {"Si": [2.54, 2.58, 2.59, 2.65, 2.66, 3.03, 3.06], "Mo": [2.57, 2.63, 2.65, 2.69, 2.73]}, "guest_Voronoi_volume_A3": 13.5, "largest_move_of_the_host_A": 0.09, "guest_Bader_charge_e": 1.3, "guest_Hirshfeld_moment_muB": 0.0, "segregation_energy_eV": 0.03}}], "lowest_form": {"segregation_energy_eV": {"r²SCAN": -1.08, "PBEsol": -1.07, "RPBE": -1.03}, "agreement": "The methods agree on the sign. In r²SCAN, PBEsol and RPBE the interface binds the guest. They span 0.05 eV, or 5% of the largest."}, "cohesion": {"method": "The cell is parted between its two materials by 13 Å of vacuum, with a dipole correction, and relaxed. The change in the work of separation is the guest's energy on the faces less that in its lowest form at the interface (Rice and Wang's measure), so a positive one strengthens it and a negative one embrittles it. This is ideal brittle parting, with no plasticity, and it matters only as far as the guest gathers there. r²SCAN relaxed 3 of the potential's forms on the faces. The two materials stay joined at the cell's second interface.", "lab_check": "This sort missed its lab check, of the sign of a guest's effect on adhesion. With the guest in the lowest form that counted on either face, r²SCAN (in some cases r²SCAN+rVV10) had the right sign in 12 of 13 cases where it lowers a measured adhesion, and in 6 of 11 where it raises one (3 of 11 before we found values on oxides' faces unsound, and stopped counting them). With the guest kept on the wire's face those were 9 of 13 and 9 of 11. Most of the measurements are loose, and a bare face can be far more reactive than a real one.", "doubts": ["Some of these results are doubtful; see the notes after them."], "with_the_guest_on_the_face_of_the_wire": {"form": "in place of Si, in the outermost plane of the face of MoSi2", "r²SCAN": {"site_without_the_guest": {"neighbours": "4 Si at a mean 2.61 Å and 4 Mo at a mean 2.61 Å"}, "guest_to_neighbours_A": {"Si": [2.59, 2.64, 2.64, 2.69, 3.22, 3.22], "Mo": [2.64, 2.7, 2.7, 2.73]}, "largest_move_of_the_host_A": 0.13, "guest_Bader_charge_e": 1.26, "guest_Hirshfeld_moment_muB": 0.2, "change_in_work_function_eV": 0.19, "segregation_energy_eV": -1.49}, "PBEsol": {"guest_Hirshfeld_moment_muB": 0.0}, "RPBE": {"guest_Hirshfeld_moment_muB": 0.0}, "change_in_work_of_separation_eV_per_guest": {"r²SCAN": -0.41, "PBEsol": -0.4, "RPBE": -0.42}, "at_this_coverage": {"r²SCAN": {"J_m2": -0.09, "percent_of_the_clean_work": -2.0}}, "agreement": "The methods agree on the sign. In r²SCAN, PBEsol and RPBE it lowers the work of separation of the interface. They span 0.02 eV, or 5% of the largest."}, "with_the_guest_on_the_face_of_the_other_material": {"form": "2.0 Å beyond the outermost plane of the face of TaN, with one Si site left empty on the other face", "r²SCAN": {"site_without_the_guest": {"neighbours": "4 Si at a mean 2.61 Å and 4 Mo at a mean 2.61 Å"}, "guest_to_neighbours_A": {"Ta": [2.71, 2.72, 2.72]}, "largest_move_of_the_host_A": 0.07, "guest_Bader_charge_e": 0.44, "guest_Hirshfeld_moment_muB": 1.69, "change_in_work_function_eV": -1.33, "segregation_energy_eV": -0.2}, "PBEsol": {"guest_Hirshfeld_moment_muB": 1.54}, "RPBE": {"guest_Hirshfeld_moment_muB": 1.58}, "change_in_work_of_separation_eV_per_guest": {"r²SCAN": 0.88, "PBEsol": 1.52, "RPBE": 0.98}, "at_this_coverage": {"r²SCAN": {"J_m2": 0.2, "percent_of_the_clean_work": 4.3}}, "agreement": "The methods agree on the sign. In r²SCAN, PBEsol and RPBE it raises the work of this parting, which isn't the easiest. They span 0.64 eV, or 42% of the largest."}, "notes_on_the_results": {"doubts": ["In r²SCAN, on the faces, the cell without the guest is magnetic, which may be an artefact.", "The clean MoSi2 parts more easily within itself, so this isn't where the joint would break, and its own atoms may also gain by staying on the other face."]}}, "structure": {"about": "The lowest form at the interface, relaxed in r²SCAN, in Å, from the guest outwards. The interface is normal to z.", "cell": [[9.035, 0.0, 0.0], [4.496, 7.837, 0.0], [-0.118, 0.205, 24.664]], "atoms": "Ti 0.00 0.00 0.00; Si -2.20 -1.22 0.21; Si 0.20 2.62 0.05; Si 2.29 -1.30 -0.32; Mo 0.02 -2.66 -0.10; Mo 2.35 1.30 -0.12; Mo -2.27 1.46 -0.10; Mo -1.08 -0.65 -2.39; Si 1.21 0.67 -2.35; Ta 0.85 1.06 2.36; Ta -0.65 -1.63 2.38; Si -1.06 1.96 -2.29; Si 1.16 -1.95 -2.38; Ta -2.14 0.85 2.39; Ta 2.33 -1.52 2.20; N 0.84 -0.72 3.77; Si -3.32 0.68 -2.31; Si -1.04 -3.25 -2.41; Mo 1.18 3.28 -2.38; Mo 3.48 -0.65 -2.36; N -0.68 1.88 3.77; Ta -0.78 3.64 2.29; Si -4.44 -0.07 0.00; Si -2.18 -3.86 -0.34; Si 2.30 -3.81 0.02; N -2.17 -0.78 3.83; Si -3.32 -1.95 -2.34; Si 0.05 0.01 -4.59; Si 3.45 1.97 -2.35; Ta 3.90 1.06 2.30; Ta -3.73 -1.59 2.38; N 2.36 1.89 3.72; Ta 2.33 3.65 2.19; N -0.65 -3.35 3.74; Mo -4.41 -2.63 -0.09; Si 4.50 2.65 0.00; Si -2.18 -1.29 -4.61; Mo -2.19 1.32 -4.61; Mo 0.07 -2.60 -4.63; Si 0.06 2.63 -4.62; Mo 2.32 1.31 -4.61; Si 2.35 -1.29 -4.62; Ta 0.83 1.02 5.18; N 3.84 -0.71 3.76; Ta -0.66 -1.61 5.19; N 2.36 -3.33 3.75; Ta -2.18 1.00 5.20; Ta 2.34 -1.59 5.15; N -3.69 -3.34 3.73; Ta -0.68 3.62 5.16; Si -4.45 0.01 -4.62; Si -2.20 -3.92 -4.62; Ta 3.85 1.02 5.17; Ta -3.68 -1.61 5.20; N 0.85 -0.73 6.61; Ta 2.33 3.62 5.14; N 5.37 1.88 3.77; Si -5.57 -3.26 -2.33; Ta 5.43 3.60 2.30; N -0.67 1.88 6.62; Mo -4.45 -2.60 -4.62; Mo -1.06 -0.65 -6.87; Mo 5.70 3.29 -2.36; Si 1.22 0.67 -6.86; N -2.18 -0.73 6.63; Si 4.60 2.63 -4.61; Si -1.08 1.96 -6.88; N 2.33 1.88 6.60; Si 1.19 -1.96 -6.89; N -0.67 -3.35 6.58; Si -3.31 0.68 -6.88; Si -1.03 -3.26 -6.88; N 3.85 -0.73 6.61; Mo 1.19 3.27 -6.88; Mo 3.46 -0.64 -6.88; N 2.35 -3.34 6.59; Si -3.33 -1.96 -6.86; Si 3.45 1.97 -6.86; Ta 0.84 1.01 8.05; Ta -0.67 -1.60 8.02; Ta 5.35 3.62 5.16; N -3.68 -3.34 6.60; Ta -2.18 1.01 8.05; Ta 2.35 -1.60 8.03; N 5.35 1.88 6.60; Ta -0.68 3.62 8.04; Ta 3.85 1.01 8.04; Ta -3.68 -1.60 8.07; Si -6.71 -3.92 -4.60; Si 0.04 -0.01 -9.08; Ta 2.32 3.62 8.01; Si -5.56 -3.25 -6.86; Si -2.16 -1.29 -9.07; Mo -2.19 1.30 -9.14; Si 0.07 2.63 -9.14; N 0.86 -0.73 9.45; Mo 2.34 1.33 -9.13; Si 2.33 -1.30 -9.14; Mo 5.71 3.28 -6.88; Mo 0.09 -2.62 -9.16; N -0.67 1.89 9.46; N -2.17 -0.72 9.48; N 2.34 1.87 9.45; N -0.72 -3.32 9.37; Si -2.17 -3.91 -9.15; Si 4.58 0.01 -9.14; Si 2.35 -3.92 -9.16; N 3.84 -0.73 9.49; Ta 5.33 3.63 8.00; N 2.34 -3.36 9.44; Mo -4.45 -2.61 -9.12; Si 4.61 2.62 -9.19; N -3.68 -3.36 9.48; Ta -0.65 -1.58 10.85; N 5.35 1.89 9.44; Ta 0.88 1.01 10.99; Ta -2.15 1.08 10.90; Si 1.17 0.63 -11.15; Ta 2.36 -1.65 10.90; Mo -1.09 -0.66 -11.36; Ta -0.73 3.54 10.93; Ta 3.90 1.00 10.90; Ta 2.32 3.59 10.84; Si -0.99 1.89 -11.48; Ta -3.67 -1.63 11.00; Si 1.12 -1.93 -11.50; Si -3.26 -1.97 -11.15; Mo 3.42 -0.63 -11.37; Mo 1.19 3.31 -11.38; Si -3.34 0.59 -11.47; Si -0.98 -3.28 -11.60; Si 3.41 2.02 -11.49; Ta 5.23 3.70 10.79; Si -5.52 -3.16 -11.47; Mo 5.84 3.20 -11.38"}, "run_times": ["relaxations with the learned potential PET-MAD, which propose the guest's sites, 3 runs (81 to 135 atoms): 58 to 250 s each on 16 vCPUs (AMD EPYC, Intel Xeon).", "r²SCAN relaxation, 13 runs (81 to 135 atoms): 67 to 669 s each on 8 vCPUs (AMD EPYC, AMD EPYC 9755, Intel Xeon).", "r²SCAN single point, with a search for lower electronic states, in the DFT code, 4 runs (81 atoms): 231 to 391 s each on 8 vCPUs (AMD EPYC).", "PBEsol stresses of the perfect crystal, for its lattice, in the DFT code (3 atoms): 20 s on 16 vCPUs (AMD EPYC).", "PBEsol single point, with a search for lower electronic states, in the DFT code, 4 runs (81 atoms): 110 to 435 s each on 8 vCPUs (AMD EPYC, Intel Xeon).", "RPBE stresses of the perfect crystal, for its lattice, in the DFT code (3 atoms): 19 s on 16 vCPUs (AMD EPYC).", "RPBE single point, with a search for lower electronic states, in the DFT code, 4 runs (81 atoms): 134 to 208 s each on 8 vCPUs (AMD EPYC, Intel Xeon).", "r²SCAN single point, with a search for lower electronic states, in the DFT code (135 atoms): 815 s on 16 vCPUs (AMD EPYC).", "r²SCAN single point, with a search for lower electronic states, in the DFT code, 12 runs (135 to 432 atoms): 43 to 195 s each on one H100.", "PBEsol single point, with a search for lower electronic states, in the DFT code, 5 runs (135 to 432 atoms): 27 to 69 s each on one H100.", "PBEsol single point, with a search for lower electronic states, in the DFT code, 2 runs (135 atoms): 23 to 97 s each on one H200.", "RPBE single point, with a search for lower electronic states, in the DFT code, 5 runs (135 to 432 atoms): 21 to 78 s each on one H100.", "RPBE single point, with a search for lower electronic states, in the DFT code, 2 runs (135 atoms): 31 to 83 s each on one H200.", "r²SCAN relaxation, in which at least one calculation stopped for want of memory, 4 runs: 716 to 1,554 s each on 8 vCPUs (AMD EPYC, AMD EPYC 9755, Intel Xeon 6975P-C).", "r²SCAN relaxation (135 atoms): 16 s on one H200.", "r²SCAN relaxation, 5 runs (135 to 432 atoms): 16 to 38 s each on one H100.", "r²SCAN single point, with a search for lower electronic states, in the DFT code (135 atoms): 166 s on one H200.", "rev-vdW-DF2 stresses of the perfect crystal, for its lattice, in the DFT code (3 atoms): 36 s on 16 vCPUs (Intel Xeon).", "rev-vdW-DF2 single point, with a search for lower electronic states, in the DFT code, 2 runs (81 atoms): 227 to 442 s each on 8 vCPUs (AMD EPYC, Intel Xeon).", "rev-vdW-DF2 single point, with a search for lower electronic states, in the DFT code, 2 runs (432 atoms): 24 to 33 s each on one H100."]}